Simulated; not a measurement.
{"formula": "Ni8Al2Sn", "space_group": "C2/m", "property": "Bader charges", "method": {"name": "r²SCAN, with Bader's analysis of the density", "program": "our DFT code", "known_error": "In our tests on over 100 crystals, our DFT code's and VASP's mean charges of an element differed by 0.01 e in the median, and by about 0.3 e at most, in perchlorates, where our DFT code's match a calculation with all the electrons."}, "notes": ["Sites are numbered by element in the order of the structure's list, and are given only where an element's atoms differ by 0.05 e or more.", "A Bader charge is not an oxidation state: in a salt it's usually smaller, and in an alloy it also counts how the atoms share the space.", "Our own script averages the atoms' charges, and gives any maximum of the density on a bond between two like atoms of a non-metal or metalloid to those atoms.", "Electrons between the atoms, as in an electride, count as an atom's unless the density has a maximum there.", "The values leave out spin–orbit coupling."], "structure": {"cell": {"a": 12.804, "b": 3.667, "c": 5.701, "beta": 106.28}, "sites": [["Ni", "4i", 0.0944, 0, 0.4691], ["Ni", "4i", 0.183, 0, 0.9135], ["Ni", "4i", 0.3538, 0, 0.7975], ["Ni", "4i", 0.4573, 0, 0.2848], ["Al", "4i", 0.2778, 0, 0.3462], ["Sn", "2a", 0, 0, 0]], "relaxed_in": "r²SCAN", "starting_structure": "a calculated one from the Alexandria database"}, "values": {"mean_charges_e": {"Ni": -0.55, "Al": 1.96, "Sn": 0.51}, "charges_of_unlike_sites_e": {"Ni1": -0.54, "Ni2": -0.6, "Ni3": -0.77, "Ni4": -0.31}, "mean_basin_volumes_Å3": {"Ni": 12.8, "Al": 5.4, "Sn": 14.9}}, "ground_state": {"method": "r²SCAN", "program": "our DFT code", "energy_above_hull_meV_per_atom": 82, "magnetic_order": "none"}, "run_times": {"this_property": ["Our DFT code, r²SCAN single point with Bader charges (11 atoms, 800 k-points): 38 s on 16 vCPUs (Intel Xeon)."]}}